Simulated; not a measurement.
{"formula": "BaLaCrTiO6", "space_group": "F-43m", "property": "magnetic ground state among collinear orders", "method": {"name": "r²SCAN+U (U = 1 eV on Cr and 1.4 eV on Ti)", "program": "dft", "known_error": "On oxides and halides with a U in our tests, it told rightly whether a magnet has a net moment or is an antiferromagnet in 158 of 184, missed measured ordered moments by 0.3 μB on average, and gave an order to 10 of 11 that really have none. Its competing phases and elements may have used one too. Put on one zero, their energies agreed within 0.13 meV per atom in nine of ten, but about one magnetic run in fifty ended in another state."}, "notes": ["The moments are spins alone, and a site's is that within a sphere whose radius is about 0.4 of its atom's shortest bond.", "In our tests on oxides, the gap in r²SCAN with a U missed measured ones by 0.5 eV on average, and was about as often too wide as too narrow."], "caution": "Some of these results are doubtful; see the notes after them.", "values": {"magnetic_order": "antiferromagnetic", "kind_of_order_is_decided_in_this_method": true, "net_moment_μB_per_formula_unit": 0.0, "site_moments_μB": {"Cr": [2.36, -2.36]}, "list_of_orders": [{"order": "the ground state's order (spins opposed in 2/3 of the Cr–Cr pairs at 5.57 Å)", "energy_meV_per_magnetic_atom": -21}, {"order": "spins opposed in half of the Cr–Cr pairs at 5.57 Å", "energy_meV_per_magnetic_atom": -17.2}, {"order": "parallel spins", "energy_meV_per_magnetic_atom": 0}, {"order": "no moments", "energy_meV_per_magnetic_atom": 2784}]}, "structure": {"cell": {"a": 7.877}, "sites": [["Ba", "4a", 0, 0, 0], ["La", "4b", 0.5, 0.5, 0.5], ["Cr", "4c", 0.25, 0.25, 0.25], ["Ti", "4d", 0.75, 0.75, 0.75], ["O", "24g", 0.5016, 0.25, 0.25]], "relaxed_in": "r²SCAN+U (U = 1 eV on Cr and 1.4 eV on Ti)", "starting_structure": "a calculated one from the Materials Project"}, "ground_state": {"method": "r²SCAN+U", "program": "dft", "energy_above_hull_meV_per_atom": 37}, "notes_on_the_results": {"notes": ["By their coarse meshes of k-points, the list's energies can be several meV off.", "Spins are opposed in 2/3 of the Cr–Cr pairs at 5.57 Å and in none at 7.88 Å. The spins form alternating (100) layers, 3.9 Å apart.", "This is the lowest state found from four collinear starts. The list's distances and energies, per Cr, are from rougher runs with fewer k-points, on the structure relaxed from parallel spins. With the full k-points, and relaxed only where that promised a gain, this state lies 21 meV per Cr below parallel spins. Relaxing this order promised next to no gain, so its structure is the one to which the parallel start relaxed. In the list, the state at +2784 is a metal."]}}